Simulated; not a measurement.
{"formula": "HfTiO4", "space_group": "I4_1md", "property": "quasiparticle band gap", "method": {"name": "G₀W₀ from r²SCAN with the DFT code's correction for the incomplete basis, without phonons or spin–orbit coupling, but for the values that name the coupling", "program": "The DFT code, with the basis correction from", "known_error": "In our tests on 28 compounds of Ti, V or Cr, G₀W₀ from r²SCAN with the basis correction and the self-energy's diagonal alone missed 9 measured band gaps by 0.3 eV on average (by 6% in the median) and by 0.9 at worst, and was too wide in 7 and too narrow in 2. It lay from 0.27 eV below to 2.61 eV above the 19 measured optical gaps, which excitons can lower, and differed from them by 32% in the median. Spin–orbit coupling was included in 24 of those tests."}, "notes": ["For the gap with spin–orbit coupling, each band edge is moved as the coupling moves it in r²SCAN.", "Excitons absorb light below this gap: by some tens of meV in a covalent semiconductor, by up to several tenths of an eV in an oxide, and by 1 to 4 eV where molecular ions or separate groups, such as NO₂⁻ or VO₄³⁻, hold them.", "Coordinates of k are in the reciprocal axes of the conventional cell."], "values": {"band_gap_eV": 3.96, "gap_type": "indirect", "valence_top_at": "Γ", "conduction_bottom_at": "zone-boundary point k = (0.5, 0.5, 0)", "least_direct_gap_eV": 4.1, "least_direct_gap_at": "Γ", "numerical_error_eV": 0.25, "quasiparticle_weight_at_valence_top": 0.74, "quasiparticle_weight_at_conduction_bottom": 0.74, "gap_between_the_same_states_in_r²SCAN_eV": 2.78, "gap_between_the_same_states_with_bare_exchange_eV": 15.2, "band_gap_with_spin_orbit_eV": 3.95, "least_direct_gap_with_spin_orbit_eV": 4.1}, "measured": ["Measured on HfTiO4 (orthorhombic, Pbcn): optical gap 3.42 eV (film, annealed, indirect allowed transition, XPS Hf:Ti 0.38:0.62, optical absorption)."], "structure": {"cell": {"a": 6.678, "c": 6.177}, "sites": [["Hf", "4a", 0, 0, 0], ["Ti", "4a", 0, 0, 0.4995], ["O", "8b", 0, 0.1923, 0.2641], ["O", "8b", 0, 0.1966, 0.7374]], "relaxed_in": "r²SCAN", "starting_structure": "a calculated one from the Alexandria database"}, "ground_state": {"method": "r²SCAN", "program": "dft", "energy_above_hull_meV_per_atom": 50, "band_gap_eV": 2.78, "band_gap_with_spin_orbit_eV": 2.77, "magnetic_order": "none"}, "notes_on_the_results": {"notes": ["On 64 k-points, with the screening and the empty bands cut off at 100 eV, G₀W₀'s gap is an unconverged 4.01 eV between the final edge states. Extrapolating the mesh, from 32 and 64 points, changes that by 0.00 eV. The DFT code's own correction for the incomplete basis, taken from two further runs on that finer mesh, one without it and one with it and with the program's own choice of bands and screening cutoff, changes it by −0.05 eV. The numerical error is about ±0.25 eV, mostly from the basis. The basis's share of that error isn't measured for this crystal, but is taken as 40% of the correction, and at least 0.25 eV.", "The compact d levels of Ti converge very slowly with the basis in GW, so where they form a band edge, the gap rests on the DFT code's correction for that basis, and may be off by a few tenths of an eV. Its accuracy isn't established for Ti, where the error may be larger.", "Spin–orbit coupling changes r²SCAN's gap by under 0.02 eV.", "As is usual, this G₀W₀ takes only the self-energy's diagonal, and linearises the quasiparticle equation. The weights Z are from the runs without the basis correction.", "The DFT code gives the quasiparticle levels and their correction for the basis, and our own scripts extrapolate them in k-points and interpolate them onto a denser mesh of k-points.", "The remaining notes are on the crystal's structure and ground state.", "Another structure of this formula, one from the Materials Project in space group P1, lies 21 meV per atom below the crystal."]}, "run_times": {"this_property": ["G₀W₀@r²SCAN quasiparticle energies with their ground state (12 atoms, 32 k-points, 375 bands, 100 eV screening cutoff): 44 s on 4 vCPUs (AMD EPYC).", "G₀W₀@r²SCAN quasiparticle energies with their ground state (12 atoms, 4×4×4 k-mesh, 375 bands, 100 eV screening cutoff): 33 s on 16 vCPUs (AMD EPYC).", "r²SCAN single point with band energies, 2 runs (12 atoms, 4×4×4 k-mesh): 7 s (bands at 2 k-points) and 8 s (bands at 10 k-points) on 4 vCPUs (AMD EPYC).", "G₀W₀@r²SCAN quasiparticle energies without the basis correction, with their ground state (12 atoms, 4×4×4 k-mesh, 375 bands, 100 eV screening cutoff): 1.8 min on 4 vCPUs (Intel Xeon).", "G₀W₀@r²SCAN quasiparticle energies with the basis correction, with their ground state (12 atoms, 4×4×4 k-mesh, 298 bands, 100 eV screening cutoff): 2.3 min on 4 vCPUs (Intel Xeon).", "r²SCAN+SOC single point with band energies (12 atoms, 4×4×4 k-mesh, with a search for the band edges over many further k-points): 10 s on 16 vCPUs (AMD EPYC).", "Together these used 32 vCPU-minutes."]}}